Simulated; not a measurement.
{"formula": "LiSrTa2O6(OH)", "space_group": "Ama2", "property": "orbital make-up of the electronic states", "method": {"name": "r²SCAN, with Löwdin's projections of the states", "program": "our DFT code", "known_error": "In our tests on 61 crystals, our DFT code and VASP agreed within 0.05 eV on a centre and 1 point on a share nine times in ten, but another choice of orbitals often changes a share by 10 to 60% of itself, and typically moves a centre by 0.1 eV, or by 0.3 for an early metal's d and 0.7 for a metal's p."}, "notes": ["Our DFT code projects the states on free atoms' orbitals, made orthogonal by Löwdin's method, and our own script averages over energy, so counts and shares are approximate.", "A shell's centre is the mean energy of the middle 80% of its filled states, over all its element's atoms, and its marks are the means around their 10% and 90% points. Its count includes its share of the bonds, so a formally empty shell has one too.", "What a shell has below the lowest energy that is counted, as in the 2s bands of N, O and F, is left out, so its count can be short.", "Energies are from the valence-band top, and states are counted down to −12 eV. A shell may have gaps between its marks, so its centre is a mean and needn't be a level. Weight in a distant band can pull a mark far out, and the centre too.", "The shares of the highest filled and the lowest empty state are means over any states that are degenerate with them. Those within 0.3 eV can differ, since a flatter band nearby can outweigh that state.", "The rest of the states lies in shells that aren't named, such as most elements' outer s, or in no orbital, as between the atoms. Most metals' empty p shells aren't projected on, so their neighbours' counts and shares take in part of that weight.", "The empty d shell of Sr is projected on for the shares, and not for the counts.", "The d shell of Sr is wide enough to take in part of the neighbours' states, so its weight in the filled states can be too high.", "These states are calculated without spin–orbit coupling, which would split Ta 5d.", "The remaining notes are on the crystal's structure and ground state.", "The gap in r²SCAN is typically 20 to 30% too narrow, by our tests."], "structure": {"cell": {"a": 5.562, "b": 5.531, "c": 18.736}, "sites": [["Li", "4a", 0, 0, 0], ["Sr", "4b", 0.25, 0.2483, 0.2437], ["Ta", "4b", 0.25, 0.2489, 0.6316], ["Ta", "4b", 0.25, 0.2478, 0.8587], ["O", "4a", 0, 0, 0.1239], ["O", "4a", 0, 0, 0.346], ["O", "4a", 0, 0, 0.6433], ["O", "4a", 0, 0, 0.8323], ["O", "4b", 0.25, 0.2054, 0.9539], ["O", "4b", 0.25, 0.2311, 0.5242], ["O", "4b", 0.25, 0.2863, 0.7351], ["H", "4b", 0.25, 0.0777, 0.4992]], "relaxed_in": "r²SCAN", "starting_structure": "a calculated one from the Materials Cloud three-dimensional crystals database, as copied in the data set Massive Atomic Diversity"}, "values": {"filled_shells": {"Ta 5d": {"electrons_per_atom": 2.3, "centre_eV": -3.58, "lower_mark_eV": -5.2, "upper_mark_eV": -1.9}, "O 2p": {"electrons_per_atom": 5.0, "centre_eV": -2.21, "lower_mark_eV": -4.8, "upper_mark_eV": -0.6}, "H 1s": {"electrons_per_atom": 0.3, "centre_eV": -5.83, "lower_mark_eV": -6.1, "upper_mark_eV": -3.5}}, "shares_within_0.3_eV_of_the_valence_band_top_percent": {"O 2p": 98, "Sr 4d": 1, "the rest": 1}, "shares_within_0.3_eV_of_the_conduction_band_bottom_percent": {"Ta 5d": 94, "O 2p": 4, "Sr 4d": 2, "the rest": 1}, "shares_of_the_highest_filled_state_percent": {"O 2p": 99, "the rest": 1}, "shares_of_the_lowest_empty_state_percent": {"Ta 5d": 97, "Sr 4d": 2, "O 2p": 1}}, "ground_state": {"method": "r²SCAN", "program": "our DFT code", "energy_above_hull_meV_per_atom": 19, "magnetic_order": "none"}, "run_times": {"this_property": ["Our DFT code, r²SCAN single point with density of states, 2 runs (24 atoms, 5×5×5 k-mesh, 1,210-point k-mesh for the density of states): 66 to 94 s each on 16 vCPUs (AMD EPYC).", "Of these, the runs added for the analysis of the shells (methods run: r²SCAN) used 18 vCPU-minutes.", "Of these, the runs added for the analysis of the band edges (methods run: r²SCAN) used 25 vCPU-minutes.", "A calculation may also rest on runs that weren't added for it."]}}